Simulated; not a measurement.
{"formula": "CaY2Ag3In3", "space_group": "Amm2", "property": "plasma frequency and Fermi velocity", "method": {"name": "r²SCAN", "program": "The DFT code and BoltzTraP2 26.3.1", "known_error": "In our tests on 28 metals, its plasma frequencies missed the measured ones by 13% in the median and were mostly too high, most of all in the magnets Fe and FeSn, at 1.7 and 2.6 times the measured."}, "notes": ["BoltzTraP2 interpolated the bands from 455 irreducible k-points. The sums over the Fermi surface are at 300 K, without spin–orbit coupling. The plasma frequency is Drude's, unscreened. All electrons are taken to have one mean free path λ, which isn't calculated. Correlations that make electrons heavier are left out."], "values": {"plasma_frequency_eV": 3.6, "rms_fermi_velocity_1e5_m_per_s": 4.84, "resistivity_times_mean_free_path_1e-16_ohm_m2": 19.8, "lowest_plasma_frequency_eV": 2.64, "highest_plasma_frequency_eV": 4.95, "resistivity_times_mean_free_path_along_best_axis_1e-16_ohm_m2": 11.2, "resistivity_times_mean_free_path_along_worst_axis_1e-16_ohm_m2": 32.5}, "structure": {"cell": {"a": 3.84, "b": 13.769, "c": 7.962}, "sites": [["Ca", "2a", 0, 0, 0], ["Y", "4d", 0, 0.2003, 0.3996], ["Ag", "2a", 0, 0, 0.6006], ["Ag", "4e", 0.5, 0.1677, 0.1016], ["In", "2b", 0.5, 0, 0.3355], ["In", "4e", 0.5, 0.1342, 0.7332]], "relaxed_in": "r²SCAN", "starting_structure": "a calculated one from the Open Quantum Materials Database"}, "ground_state": {"method": "r²SCAN", "program": "dft", "energy_above_hull_meV_per_atom": 10, "magnetic_order": "none"}, "notes_on_the_results": {"notes": ["The plasma frequency is 4.95 eV along a, 2.71 along b and 2.64 along c, with a root mean square of 3.60. On their own k-mesh, these sums have 0.49 states per eV and atom at the Fermi level.", "The resistivity times λ is 11.2 × 10⁻¹⁶ Ω m² along a, 32.0 along b and 32.5 along c, with a harmonic mean of 19.8."]}, "run_times": {"this_property": ["r²SCAN single point with band energies (9 atoms, 224 k-points, bands at 73 k-points): 42 s on 4 vCPUs (AMD EPYC).", "r²SCAN single point with band energies, 4 runs (9 atoms, 224 k-points): from 14 s (bands at 189 k-points) to 33 s (bands at 320 k-points) on 16 vCPUs (AMD EPYC), summing to 1.7 min.", "BoltzTraP2, band interpolation and Boltzmann transport, 3 runs (9 atoms, 5 bands): from 8 s (455 irreducible k-points) to 9 s (189 irreducible k-points) on 4 vCPUs (AMD EPYC), summing to 26 s.", "Together these used 31 vCPU-minutes."]}}